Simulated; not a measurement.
{"formula": "K3NaCr2O8", "space_group": "C2/c", "property": "Bader charges", "method": {"name": "r²SCAN, with Bader's analysis of the density", "program": "our DFT code", "known_error": "In our tests on over 100 crystals, our DFT code's and VASP's mean charges of an element differed by 0.01 e in the median, and by about 0.3 e at most, in perchlorates, where our DFT code's match a calculation with all the electrons."}, "notes": ["Sites are numbered by element in the order of the structure's list, and are given only where an element's atoms differ by 0.05 e or more.", "A Bader charge is not an oxidation state: in a salt it's usually smaller, and in an alloy it also counts how the atoms share the space.", "Our own script averages the atoms' charges, and gives any maximum of the density on a bond between two like atoms of a non-metal or metalloid to those atoms.", "The remaining notes are on the crystal's structure and ground state.", "In a chromate or an alkali metal's vanadate, the gap in r²SCAN can be too wide, as four were by 15 to 23% in our tests."], "values": {"mean_charges_e": {"K": 0.88, "Na": 0.89, "Cr": 2.17, "O": -0.98}, "charges_of_unlike_sites_e": {"O1": -0.99, "O2": -1.01, "O3": -0.92, "O4": -1.0}, "mean_basin_volumes_Å3": {"K": 19.2, "Na": 8.1, "Cr": 7.1, "O": 17.5}}, "structure": {"cell": {"a": 10.059, "b": 5.83, "c": 14.971, "beta": 89.75}, "sites": [["K", "4e", 0, 0.0564, 0.25], ["K", "8f", 0.172, 0.4796, 0.5858], ["Na", "4a", 0, 0, 0], ["Cr", "8f", 0.1625, 0.4832, 0.8644], ["O", "8f", 0.0829, 0.2416, 0.8836], ["O", "8f", 0.0826, 0.306, 0.4149], ["O", "8f", 0.1718, 0.4613, 0.2583], ["O", "8f", 0.1876, 0.0336, 0.092]], "relaxed_in": "r²SCAN", "starting_structure": "a measured one from the Crystallography Open Database"}, "ground_state": {"method": "r²SCAN", "program": "our DFT code", "energy_above_hull_meV_per_atom": 0, "magnetic_order": "none"}, "run_times": {"this_property": ["Our DFT code, r²SCAN single point with Bader charges (28 atoms, 98 k-points): 15 s on 16 vCPUs (AMD EPYC)."]}}